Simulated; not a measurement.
{"title": "H₂O₂ breaking the last Si–Si back bond of (*Si)SiF₃, on Si(111), with one H on each top Si atom (after 2 HF)", "sort": "cleavage of the last back bond", "process": "chemical etching, by neutral molecules or atoms in a vacuum, with no ions, light or solvent", "equation": "(*Si)SiF₃ + H₂O₂(g) → *Si(OH) + SiF₃(OH)(g)", "notation": "A star marks an atom that is bound to the rest of the solid, a dot a dangling bond, and (g) one molecule or atom in the gas.", "surface": "Si(111), with one H on each top Si atom. On the reacting Si atom, F took the place of H. The surface had already been through (*Si)₃SiF + HF(g) → (*Si)₂SiF₂ + *SiH. Then came (*Si)₂SiF₂ + HF(g) → (*Si)SiF₃ + *SiH. Each earlier step gave the lowest such product that a search found, whatever its barrier.", "molecules": ["H₂O₂, hydrogen peroxide"], "series": [{"series": "A molecule breaks one of a surface atom's bonds (the proton's relay: none; the surface: Si(111), with one H on each top Si atom; the site: 1; the bond: to *Si (a back bond); the atom's end groups: F₃; the atom's bonds to the solid: 1; the earlier steps: 2 × HF)", "what_changes": "the etchant", "here": "H₂O₂"}, {"series": "A molecule breaks one of a surface atom's bonds (the etchant: H₂O₂; the proton's relay: none; the atom's end groups: F₃; the atom's bonds to the solid: 1; the earlier steps: 2 × HF; the kind of bond: one to the solid)", "what_changes": "the surface and its site", "here": "Si(111), with one H on each top Si atom; site 1; (*Si)SiF₃; bond to *Si (a back bond)"}, {"series": "A molecule breaks one of a surface atom's bonds (the etchant: H₂O₂; the proton's relay: none; the surface: Si(111), with one H on each top Si atom; the site: 1; the atom's end groups at first: F; the kind of bond: one to the solid; the earlier steps' gas: HF)", "what_changes": "the number of earlier steps on that atom", "here": "2, (*Si)SiF₃, bond to *Si (a back bond)"}], "method": {"slab": "The slab was cut from the bulk crystal, with 3 bilayers and an H-capped back. The lowest bilayer and its H are held. For this record DFT relaxed all but the 27 held atoms of the slab's 76 (Si₅₄H₁₉F₃), in a periodic cell of 11.53 by 11.53 Å at 120° (1.15 nm²) that is 27.5 Å high.", "dft": "Plane-wave PAW DFT, with a cutoff of 570 eV (around which the plane waves fade out), a 2×2 mesh of k-points shifted from Γ by 0.5 and 0.5 of a step, Gaussian smearing of 0.01 eV and a dipole correction. Each gas is one molecule in a box, at the same cutoff. Structures were converged on r²SCAN+rVV10's own forces, to 0.03 eV/Å unless a doubt says otherwise, by our optimiser, in which a learned potential only chooses the next point. Each energy is then a single point with a search for lower electronic states, magnetic ones included. The values in HSE06-D3(BJ), rev-vdW-DF2 and RPBE are such single points on r²SCAN+rVV10's structures, and not those methods' own minima or saddles. RPBE has no dispersion term, so can put a state that dispersion binds, as it does a large adsorbed molecule, far too high.", "search": "Paths were searched with the potential PET-MAD (PET-MAD-S 1.6, learned from r²SCAN without spin), with D3(BJ) added. From 1 choice of reacting atoms it relaxed 80 poses with the bonds half made, tried to climb from 16 of them to saddles, and drove the bonds from 26 other starts, and found 0 paths. The lowest paths, if any, were then tried in DFT. Each saddle has a negative curvature in DFT, and was followed down on both sides. A lower path, or another reaction altogether, may exist. Any barrier between the gas and the path's start wasn't searched for in DFT. Beside those counts, a second search from 35 new starts, with another learned potential, offered DFT no further path. Paths that begin after some other reaction were refused. That was so for 13 of the first search's tries, so another reaction may come first. The lowest product was also sought by a second search, from new starts. The searches for paths gave DFT none of this step. In a further try DFT led the etchant to the bond along 1 open line, which PET-MAD had helped to choose. It also started again from 1 saddle of earlier searches, with the product at any like bond now counting. On a line, one of the etchant's atoms was held near points 0.2 Å apart while the rest relaxed roughly, and was then let go. Saddles were sought freely from the humps of any line that ended as asked. Of 2 starts, 1 gave the step's new bonds with no other change, and none took the etchant to another atom or bond. The path that is given came from that try.", "clusters": "A value “on a cluster” is the slab's in HSE06-D3(BJ), plus the named method's less HSE06-D3(BJ)'s on H11F3O2Si5, which is cut from each structure around the reacting atoms, with H on its 7 cut bonds. A gas is its own cluster. Those runs are the DFT code's, all-electron and scalar-relativistic, with the functionals in x2c-TZVPPall with added diffuse functions, and with no counterpoise correction. CCSD(T) is on restricted Hartree–Fock orbitals, with a frozen core and frozen natural orbitals, in x2c-TZVPPall, and MP2 adds the step to x2c-QZVPPall with diffuse functions, without extrapolating. Whatever the cluster leaves out, such as most of a molecule's binding by dispersion, stays the hybrid's. As a test of the cut, the change from r²SCAN+rVV10 to HSE06-D3(BJ) in the reaction energy differs by 0.08 eV between cluster and slab, or 2% of that value.", "zero_point_terms": "They are harmonic, from the vibrations of 14 atoms at and around the reacting bonds, with all the others held.", "warnings": "The optimiser's points go through the program's interface for dynamics, which can warn of a trajectory's energy whenever the search jumps to an unrelated structure. A real change of electronic state at a given structure shows against its single point, and is then listed as a doubt."}, "known_errors": ["Where 17 saddles from the same search were set against experiments, mostly for small molecules on silicon and metals, r²SCAN+rVV10's energy from the gas was off by 0.38 eV on average (70% of their mean size), and too low in 16. Against seven measured activation energies of eliminations from silanes, halodisilanes and germanes in the gas, r²SCAN+rVV10 with zero-point terms was off by 0.18 eV on average (8%), and missed our mark on the changes between like reactions (0.28 eV off, or about 100% of their mean size). On those molecules ωB97M-V (7%) and CCSD(T) (5%) met our marks. The highest step of one atom's removal didn't predict the measured activation energies of eight whole etches of Si and SiO₂, and missed our mark. Three of those, all by halogens or their atoms, had a stage for which no path to a stable product was found, and the other five were off by 0.8 eV on average (about 80%).", "In a random 44 steps with a whole barrier, a harder search from another seed moved that by a mean 0.04 eV (3%), and lowered no highest saddle by over 0.05 eV, but in two it found only a barrier 0.3 or 0.5 eV (5 or 48%) higher. Of eight with a partial or stray path, it lowered one by 1.05 eV (75% of those barriers' mean). Of 11 with no barrier, it gave a saddle in one. ", "Energies are electronic ones, extrapolated to no smearing, with no zero-point, thermal or entropy terms and no spin–orbit coupling. They hold for this slab and coverage, and the slab's size wasn't varied for this case.", "A surface that earlier steps prepared may not be in its lowest form. ", "The earlier steps leave the group in a pit, where its neighbours' new atoms can press on it, and its leaving relieves that strain. "], "doubts": ["In this step both of the molecule's halves form new bonds. A step in which one atom is taken and the rest escapes as a radical wasn't searched, and may be easier."], "reacting_bonds": {"mechanism_searched": "The reacting Si atom gains OH, and the Si atom from which it parts gains OH.", "site_and_mechanism": "directly", "bonds_to_form": ["Si46–O77", "Si45–O78"], "bonds_to_break": ["O77–O78", "Si46–Si45"]}, "outcome": "One saddle was found on the path.", "values": [{"quantity": "barrier", "definition": "The energy of the saddle less that of the path's start.", "eV": {"r²SCAN+rVV10": 0.71, "CCSD(T) on a cluster": null, "HSE06-D3(BJ)": 1.14, "rev-vdW-DF2": 0.63, "RPBE": 0.92, "ωB97M-V on a cluster": null}, "agreement": "The slab's 3 methods with dispersion span 0.51 eV, or 72% of r²SCAN+rVV10's value.", "zero_point_term_to_add_eV": {"r²SCAN+rVV10": -0.06}}, {"quantity": "saddle's energy from the gas", "definition": "The energy of the saddle less that of the reactants apart. It's negative where the saddle lies below the gas's level.", "eV": {"r²SCAN+rVV10": 0.41, "CCSD(T) on a cluster": null, "HSE06-D3(BJ)": 0.89, "rev-vdW-DF2": 0.37, "RPBE": 1.0, "ωB97M-V on a cluster": null}, "agreement": "The slab's 3 methods with dispersion agree on the sign, and span 0.52 eV, or 127% of r²SCAN+rVV10's value. RPBE, without dispersion, has the same sign as r²SCAN+rVV10.", "zero_point_term_to_add_eV": {"r²SCAN+rVV10": -0.01}}, {"quantity": "reverse barrier", "definition": "The energy of the saddle less that of the path's end.", "eV": {"r²SCAN+rVV10": 6.07, "CCSD(T) on a cluster": null, "HSE06-D3(BJ)": 6.37, "rev-vdW-DF2": 5.69, "RPBE": 5.96, "ωB97M-V on a cluster": null}, "agreement": "The slab's 3 methods with dispersion span 0.68 eV, or 11% of r²SCAN+rVV10's value.", "zero_point_term_to_add_eV": {"r²SCAN+rVV10": -0.06}}, {"quantity": "largest rise", "definition": "Each method's own largest rise from one state to a later one, between the reactants and the products, among the states that it calculated. In r²SCAN+rVV10 it's from the path's start to the saddle.", "eV": {"r²SCAN+rVV10": 0.71, "CCSD(T) on a cluster": null, "HSE06-D3(BJ)": 1.14, "rev-vdW-DF2": 0.63, "RPBE": 1.0, "ωB97M-V on a cluster": null}, "agreement": "The slab's 3 methods with dispersion span 0.51 eV, or 72% of r²SCAN+rVV10's value.", "zero_point_term_to_add_eV": {"r²SCAN+rVV10": -0.06}}, {"quantity": "adsorption energy", "definition": "The energy of the path's start less that of the reactants apart. It's negative where the gas binds, before it reacts. Only places near the reacting sites were searched.", "eV": {"r²SCAN+rVV10": -0.31, "CCSD(T) on a cluster": -0.26, "HSE06-D3(BJ)": -0.25, "rev-vdW-DF2": -0.26, "RPBE": 0.08, "ωB97M-V on a cluster": -0.27}, "agreement": "The slab's 3 methods with dispersion agree on the sign, and span 0.06 eV, or 19% of r²SCAN+rVV10's value. RPBE, without dispersion, has the opposite sign to r²SCAN+rVV10.", "zero_point_term_to_add_eV": {"r²SCAN+rVV10": 0.05}}, {"quantity": "reaction energy", "definition": "The energy of the products apart less that of the reactants apart. It's negative where the step releases energy. The surface after was relaxed from this path's end, and may not be in its lowest form.", "eV": {"r²SCAN+rVV10": -5.24, "CCSD(T) on a cluster": -5.35, "HSE06-D3(BJ)": -5.01, "rev-vdW-DF2": -4.93, "RPBE": -5.05, "ωB97M-V on a cluster": -5.26}, "agreement": "The slab's 3 methods with dispersion agree on the sign, and span 0.31 eV, or 6% of r²SCAN+rVV10's value. RPBE, without dispersion, has the same sign as r²SCAN+rVV10.", "zero_point_term_to_add_eV": {"r²SCAN+rVV10": 0.02}}, {"quantity": "reaction energy before anything leaves", "definition": "The energy of the path's end less that of the reactants apart.", "eV": {"r²SCAN+rVV10": -5.67, "CCSD(T) on a cluster": -5.79, "HSE06-D3(BJ)": -5.48, "rev-vdW-DF2": -5.32, "RPBE": -4.96, "ωB97M-V on a cluster": -5.7}, "agreement": "The slab's 3 methods with dispersion agree on the sign, and span 0.35 eV, or 6% of r²SCAN+rVV10's value. RPBE, without dispersion, has the same sign as r²SCAN+rVV10.", "zero_point_term_to_add_eV": {"r²SCAN+rVV10": 0.05}}, {"quantity": "desorption energy of what leaves", "definition": "The energy of the products apart less that of the path's end. It includes the surface's relaxation afterwards, and no barrier to it was searched for.", "eV": {"r²SCAN+rVV10": 0.43, "CCSD(T) on a cluster": 0.44, "HSE06-D3(BJ)": 0.46, "rev-vdW-DF2": 0.39, "RPBE": -0.09, "ωB97M-V on a cluster": 0.44}, "agreement": "The slab's 3 methods with dispersion agree on the sign, and span 0.07 eV, or 16% of r²SCAN+rVV10's value. RPBE, without dispersion, has the opposite sign to r²SCAN+rVV10.", "zero_point_term_to_add_eV": {"r²SCAN+rVV10": -0.04}}], "rate_constants": {"about": "log₁₀ of rates in s⁻¹ over one saddle at one site, by harmonic transition-state theory. Each takes its method's energies, and r²SCAN+rVV10's quantum vibrations of the atoms that the zero-point terms cover, with those under 50 cm⁻¹ raised to that. The spread is that of the methods with dispersion. It isn't the whole error, since tunnelling, other paths, anharmonic motion and the other atoms' entropy are left out. None is given where a barrier is too low for the theory, or from a molecule that the method binds by under 3kT. They haven't been checked against measurements, and aren't rates of growth or etching.", "tables": [{"of": "From the gas over the saddle. It's for a free site and an ideal gas at 1 Torr, and holds while adsorbed molecules mostly desorb again. None is given where they would mostly fill the site.", "rates": [{"celsius": 25, "log10_per_second": {"r²SCAN+rVV10": -5.2, "HSE06-D3(BJ)": -13.4, "rev-vdW-DF2": -4.5, "RPBE": -15.2}, "spread_in_decades": 8.9}, {"celsius": 250, "log10_per_second": {"r²SCAN+rVV10": -2.1, "HSE06-D3(BJ)": -6.8, "rev-vdW-DF2": -1.8, "RPBE": -7.9}, "spread_in_decades": 5.0}, {"celsius": 600, "log10_per_second": {"r²SCAN+rVV10": -0.3, "HSE06-D3(BJ)": -3.1, "rev-vdW-DF2": -0.1, "RPBE": -3.7}, "spread_in_decades": 3.0}]}, {"of": "From the path's start over the saddle. The molecule can desorb instead, so this doesn't rank gases by how readily they react.", "rates": [{"celsius": 25, "log10_per_second": {"r²SCAN+rVV10": 0.7, "HSE06-D3(BJ)": -6.5, "rev-vdW-DF2": 2.2, "RPBE": null}, "spread_in_decades": 8.7}, {"celsius": 250, "log10_per_second": {"r²SCAN+rVV10": 5.5, "HSE06-D3(BJ)": 1.3, "rev-vdW-DF2": 6.3, "RPBE": null}, "spread_in_decades": 5.0}, {"celsius": 600, "log10_per_second": {"r²SCAN+rVV10": 8.0, "HSE06-D3(BJ)": null, "rev-vdW-DF2": null, "RPBE": null}}]}, {"of": "Backwards from the path's end over the saddle. The molecule can desorb instead, so this doesn't rank gases by how readily they react.", "rates": [{"celsius": 25, "log10_per_second": {"r²SCAN+rVV10": -89.3, "HSE06-D3(BJ)": -94.3, "rev-vdW-DF2": -82.8, "RPBE": null}, "spread_in_decades": 11.5}, {"celsius": 250, "log10_per_second": {"r²SCAN+rVV10": -45.4, "HSE06-D3(BJ)": -48.2, "rev-vdW-DF2": -41.7, "RPBE": null}, "spread_in_decades": 6.5}, {"celsius": 600, "log10_per_second": {"r²SCAN+rVV10": -22.0, "HSE06-D3(BJ)": -23.7, "rev-vdW-DF2": -19.8, "RPBE": null}, "spread_in_decades": 3.9}]}]}, "notes": ["A separate search over sites and conformers found no product of this equation alone that lies more than 0.05 eV below this path's.", "CCSD(T) on a cluster gave no energy for the saddle. A closed shell or a doublet on the cluster can't stand for the slab's spin.", "ωB97M-V on a cluster gave no energy for the saddle. A closed shell or a doublet on the cluster can't stand for the slab's spin."], "states": {"about": "All of these are r²SCAN+rVV10's, unless a key names another method. An atom's number is its place in the cell, and a bonded neighbour is any atom within about 1.3 times the sum of the covalent radii, which at a saddle can be a mere contact. Energies count from the surface before the step, with any arriving gas far away. An imaginary wavenumber is from DFT's curvature along a direction that the optimiser's model gave, so its size is a lower limit. Stiff vibrations are the harmonic ones above 1300 cm⁻¹, of the atoms around the reacting bonds alone. Bader's charges are left out where their basins were doubtful, and on a slab with covalent bonds between like atoms, where their signs can mislead. Löwdin's are on another scale, and are too positive by the electrons that their orbitals miss, as their mean shows. A slab's gap and edges are those of the whole thin slab at its k-points, surface states and underside included, so they aren't the material's own. Those points omit Γ, so they can overstate even the slab's gap, and serve only to compare states. Where a molecule has no bound empty level, its LUMO is a state of its box. The dipole is the whole cell's, and is positive where its positive end is on top.", "in_order": [{"state": "the surface before the step", "is": "a minimum", "lengths_Å": {"Si46–Si45": 2.35}, "stiff_vibrations_per_cm": [2158, 2176], "bonded_neighbours_Å": {"Si45": "Si54 2.34, Si48 2.35, Si46 2.35, Si30 2.44", "Si46": "F75 1.59, F72 1.59, F73 1.59, Si45 2.35"}, "loewdin_charges_e": {"Si45": -0.07, "Si46": 1.66, "mean of all atoms": 0.04}, "gap_eV": {"r²SCAN+rVV10": 1.47, "HSE06-D3(BJ)": 1.9}, "band_edges_from_the_vacuum_eV": {"r²SCAN+rVV10": {"highest_filled": -5.45, "lowest_empty": -3.98}, "HSE06-D3(BJ)": {"highest_filled": -5.71, "lowest_empty": -3.81}}, "dipole_e_Å": -0.25}, {"state": "the arriving gas", "is": "a molecule of H₂O₂", "lengths_Å": {"O77–O78": 1.45}, "stiff_vibrations_per_cm": [1335, 1441, 3756, 3760], "bonded_neighbours_Å": {"O77": "H79 0.97, O78 1.45", "O78": "H80 0.97, O77 1.45"}, "loewdin_charges_e": {"O77": -0.36, "O78": -0.36, "mean of all atoms": 0.04}, "homo_lumo_gap_eV": {"r²SCAN+rVV10": 5.96, "HSE06-D3(BJ)": 7.36}}, {"state": "the path's start", "is": "a minimum", "energy_eV": -0.31, "lengths_Å": {"Si46–O77": 4.06, "Si45–O78": 4.68, "O77–O78": 1.45, "Si46–Si45": 2.36}, "stiff_vibrations_per_cm": [1350, 1435, 2154, 2217, 3705, 3738], "bonded_neighbours_Å": {"Si45": "Si54 2.34, Si48 2.35, Si46 2.36, Si30 2.44", "Si46": "F75 1.59, F73 1.59, F72 1.60, Si45 2.36", "O77": "H79 0.97, O78 1.45", "O78": "H80 0.97, O77 1.45"}, "loewdin_charges_e": {"Si45": -0.06, "Si46": 1.64, "O77": -0.35, "O78": -0.36, "mean of all atoms": 0.04}, "gap_eV": {"r²SCAN+rVV10": 1.47, "HSE06-D3(BJ)": 1.9}, "dipole_e_Å": -0.21}, {"state": "the saddle", "is": "a saddle", "energy_eV": 0.41, "lengths_Å": {"Si46–O77": 3.03, "Si45–O78": 2.86, "O77–O78": 1.7, "Si46–Si45": 2.6}, "angles_deg": {"O78–O77–Si46": 31, "Si45–Si46–O77": 107, "O77–O78–Si45": 164, "Si46–Si45–O78": 38}, "imaginary_wavenumber_per_cm": 590, "stiff_vibrations_per_cm": [2166, 2177, 3525, 3722], "bonded_neighbours_Å": {"Si45": "Si54 2.34, Si48 2.35, Si30 2.48, Si46 2.60", "Si46": "F75 1.60, F72 1.60, F73 1.62, O78 1.81, Si45 2.60", "O77": "H79 0.97", "O78": "H80 0.98, Si46 1.81"}, "loewdin_charges_e": {"Si45": -0.02, "Si46": 1.73, "O77": -0.44, "O78": -0.39, "mean of all atoms": 0.04}, "gap_eV": {"r²SCAN+rVV10": 0.52, "HSE06-D3(BJ)": 0.92}, "dipole_e_Å": -0.27}, {"state": "the path's end", "is": "a minimum", "energy_eV": -5.67, "lengths_Å": {"Si46–O77": 1.61, "Si45–O78": 1.66, "O77–O78": 2.83, "Si46–Si45": 5.24}, "stiff_vibrations_per_cm": [2139, 2155, 3596, 3642], "bonded_neighbours_Å": {"Si45": "O78 1.66, Si48 2.32, Si54 2.33, Si30 2.45", "Si46": "F73 1.56, F72 1.57, F75 1.57, O77 1.61", "O77": "H79 0.97, Si46 1.61", "O78": "H80 0.97, Si45 1.66"}, "loewdin_charges_e": {"Si45": 0.6, "Si46": 2.09, "O77": -0.76, "O78": -0.73, "mean of all atoms": 0.04}, "gap_eV": {"r²SCAN+rVV10": 1.52, "HSE06-D3(BJ)": 1.95}, "dipole_e_Å": -0.08}, {"state": "the surface after the step", "is": "a minimum", "lengths_Å": {"Si45–O78": 1.67}, "stiff_vibrations_per_cm": [2143, 2154, 3770], "bonded_neighbours_Å": {"Si45": "O78 1.67, Si48 2.32, Si54 2.33, Si30 2.46", "O78": "H80 0.96, Si45 1.67"}, "loewdin_charges_e": {"Si45": 0.59, "O78": -0.72, "mean of all atoms": 0.04}, "gap_eV": {"r²SCAN+rVV10": 1.53, "HSE06-D3(BJ)": 1.95}, "band_edges_from_the_vacuum_eV": {"r²SCAN+rVV10": {"highest_filled": -5.1, "lowest_empty": -3.57}, "HSE06-D3(BJ)": {"highest_filled": -5.34, "lowest_empty": -3.39}}, "dipole_e_Å": 0.0}, {"state": "the leaving gas", "is": "a molecule of SiHOF₃", "lengths_Å": {"Si46–O77": 1.6}, "stiff_vibrations_per_cm": [3901], "bonded_neighbours_Å": {"Si46": "F73 1.56, F75 1.57, F72 1.57, O77 1.60", "O77": "H79 0.96, Si46 1.60"}, "loewdin_charges_e": {"Si46": 2.1, "O77": -0.77, "mean of all atoms": 0.06}, "homo_lumo_gap_eV": {"r²SCAN+rVV10": 8.55, "HSE06-D3(BJ)": 9.34}}]}, "structures": {"about": "Positions in Å of the reacting groups and the atoms that hold them, with the vacuum along +z. The minima and saddles are r²SCAN+rVV10's. The slab is periodic in its plane, so two bonded atoms may be printed a cell apart.", "the path's start": "Si30 3.84 2.30 11.56; Si45 3.85 2.07 13.99; Si46 3.96 3.31 16.00; Si48 5.84 0.96 14.56; Si54 1.87 0.94 14.56; F72 3.63 2.22 17.12; F73 5.41 3.80 16.42; F75 3.00 4.52 16.35; O77 1.08 1.74 18.39; O78 0.64 2.65 17.35; H79 2.03 1.71 18.18; H80 0.52 3.46 17.86", "the saddle": "Si30 3.85 2.29 11.61; Si45 3.82 2.11 14.08; Si46 4.17 3.41 16.30; Si48 5.83 0.99 14.59; Si54 1.86 0.95 14.58; F72 4.11 2.43 17.57; F73 5.78 3.36 16.15; F75 4.10 4.97 16.66; O77 1.46 3.54 17.65; O78 2.37 3.29 16.24; H79 1.97 2.90 18.17; H80 2.00 4.07 15.77", "the path's end": "Si30 3.86 2.28 11.58; Si45 3.93 2.03 14.02; Si46 2.99 5.34 17.97; Si48 5.86 0.87 14.55; Si54 1.89 1.06 14.57; F72 1.92 6.35 18.50; F73 3.67 4.63 19.18; F75 4.11 6.14 17.20; O77 2.33 4.24 16.99; O78 4.23 3.19 15.17; H79 1.42 4.34 16.69; H80 3.48 3.55 15.68"}, "run_times": ["r²SCAN+rVV10 relaxation, with the learned potential PET-MAD choosing the steps, 19 runs (72 to 80 atoms): 26 to 169 s each on 16 vCPUs (AMD EPYC, Intel Xeon).", "r²SCAN+rVV10 single point, with a search for lower electronic states, 31 runs (72 to 80 atoms): 39 to 340 s each on 16 vCPUs (AMD EPYC, Intel Xeon).", "search for the lowest product with the learned potential PET-MAD and D3(BJ), 3 runs (74 to 80 atoms): 104 to 320 s each on 16 vCPUs (AMD EPYC, Intel Xeon).", "r²SCAN+rVV10 relaxation of a molecule in the DFT code, with the learned potential PET-MAD choosing the steps, 5 runs (2 to 6 atoms): 11 to 116 s each on 8 vCPUs (AMD EPYC, Intel Xeon).", "r²SCAN+rVV10 single point of a molecule in the DFT code, with a search for lower electronic states, 5 runs (2 to 6 atoms): 17 to 68 s each on 8 vCPUs (AMD EPYC, Intel Xeon).", "relaxations with the learned potential PET-MAD and D3(BJ) (76 atoms): 205 s on 8 vCPUs (AMD EPYC).", "search for the step's paths with the learned potential PET-MAD and D3(BJ), 2 runs (80 atoms): 2,576 to 2,781 s each on 16 vCPUs (AMD EPYC, Intel Xeon).", "starts for a second search with the learned potential PET-MAD and D3(BJ), 2 runs (80 atoms): 226 to 423 s each on 8 vCPUs (AMD EPYC).", "searches for saddles and their ends with a learned potential, and not DFT, 2 runs (80 atoms): 86 to 264 s each on one shared H100.", "first guesses at the step's saddles with the learned potential PET-MAD and D3(BJ) (80 atoms): 403 s on 16 vCPUs (AMD EPYC).", "relaxations with a learned potential, and not DFT (74 atoms): 35 s on one shared H100.", "checks of the proposed structures with the learned potential PET-MAD and D3(BJ) (80 atoms): 38 s on 8 vCPUs (AMD EPYC).", "rev-vdW-DF2 single point of a molecule in the DFT code, with a search for lower electronic states, 3 runs (4 to 6 atoms): 20 to 49 s each on 8 vCPUs (AMD EPYC, Intel Xeon).", "RPBE single point of a molecule in the DFT code, with a search for lower electronic states, 3 runs (4 to 6 atoms): 10 to 23 s each on 8 vCPUs (AMD EPYC, Intel Xeon).", "HSE06-D3(BJ) single point of a molecule in the DFT code, with a search for lower electronic states, 3 runs (4 to 6 atoms): 17 to 56 s each on 8 vCPUs (AMD EPYC, Intel Xeon).", "ωB97M-V single point of a molecule in the DFT code, with a search for lower electronic states, 2 runs (4 to 6 atoms): 41 to 62 s each on 8 vCPUs (AMD EPYC).", "rev-vdW-DF2 single point, with a search for lower electronic states, 3 runs (74 to 76 atoms): 43 to 55 s each on 16 vCPUs (AMD EPYC).", "RPBE single point, with a search for lower electronic states, 3 runs (74 to 76 atoms): 30 to 44 s each on 16 vCPUs (AMD EPYC).", "HSE06-D3(BJ) single point, with a search for lower electronic states, 3 runs (74 to 76 atoms): 14 to 18 s each on one H200.", "ωB97M-V single point, with a search for lower electronic states, 2 runs (74 to 76 atoms): 38 s each on one H200.", "r²SCAN+rVV10 force constants by finite differences in the DFT code, 11 runs (74 to 80 atoms): 326 to 2,832 s each on 16 vCPUs (AMD EPYC, Intel Xeon).", "r²SCAN+rVV10 force constants by finite differences in the DFT code, 3 runs (4 to 6 atoms): 91 to 331 s each on 8 vCPUs (AMD EPYC, Intel Xeon).", "r²SCAN+rVV10 search for saddles and their ends in the DFT code, with the learned potential PET-MAD choosing the steps, 2 runs (80 atoms): 1,278 to 3,913 s each on 16 vCPUs (AMD EPYC).", "rev-vdW-DF2 single points on 3 structures in the DFT code, with a search for lower electronic states (80 atoms): 210 s on 16 vCPUs (AMD EPYC).", "RPBE single points on 3 structures in the DFT code, with a search for lower electronic states (80 atoms): 219 s on 16 vCPUs (AMD EPYC).", "HSE06-D3(BJ) single points on 3 structures in the DFT code, with a search for lower electronic states (80 atoms): 56 s on one H200.", "single points of a molecule or a capped cluster in HSE06-D3(BJ), ωB97M-V, r²SCAN+rVV10, in a triple-zeta basis, in the DFT code, 8 runs (4 to 21 atoms): 6 to 56 s each on 8 vCPUs (AMD EPYC, Intel Xeon).", "CCSD(T) of a molecule or a capped cluster in a triple-zeta basis, with MP2 in a quadruple-zeta one, in the DFT code (17 atoms): 80 s on 16 vCPUs (AMD EPYC).", "CCSD(T) of a molecule or a capped cluster in a triple-zeta basis, with MP2 in a quadruple-zeta one, in the DFT code, 3 runs (4 to 15 atoms): 8 to 151 s each on 8 vCPUs (AMD EPYC, Intel Xeon).", "CCSD(T) of a molecule or a capped cluster in a triple-zeta basis, with MP2 in a quadruple-zeta one, in the DFT code, 4 runs (21 atoms): 77 to 170 s each on 32 vCPUs (AMD EPYC, Intel Xeon).", "search for open lines to the bond with the learned potential PET-MAD and D3(BJ) (80 atoms): 578 s on 16 vCPUs (AMD EPYC).", "r²SCAN+rVV10 search for a direct attack in the DFT code, with the learned potential PET-MAD choosing the steps, 3 runs (80 atoms): 411 to 1,490 s each on 16 vCPUs (AMD EPYC, Intel Xeon).", "rev-vdW-DF2 single points on 4 structures in the DFT code, with a search for lower electronic states (80 atoms): 257 s on 16 vCPUs (Intel Xeon).", "RPBE single points on 4 structures in the DFT code, with a search for lower electronic states (80 atoms): 164 s on 16 vCPUs (AMD EPYC).", "HSE06-D3(BJ) single points on 4 structures in the DFT code, with a search for lower electronic states (80 atoms): 1,712 s on 16 vCPUs (Intel Xeon)."]}